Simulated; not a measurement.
{"formula": "Ca5Al2Sb", "space_group": "I4/mcm", "property": "Mössbauer parameters", "of": {"nucleus": "121Sb"}, "method": {"name": "r²SCAN", "program": "dft", "known_error": "These runs use the DFT code's usual PAW data, as the ground state did."}, "notes": ["The parameters are for atoms at rest. Velocities are for the γ ray of 37.13 keV. The coupling is eQVzz, for the ground level's tabulated quadrupole moment Q of −543 mb (Stone, IAEA, INDC(NDS)-0833, 2021).", "The hyperfine field rests on the calculated magnetic order, leaves out its orbital and dipolar parts, and isn't given as a value. At Sb in Pd₂MnSb it was 15% too large (Phys. Rev. C 13, OSTI 7362589).", "Spin–orbit coupling is left out, which can move the gradients at and beside Sb. In our tests it moved some heavy elements' by next to nothing, and Bi's in Bi₂Se₃ by over half.", "The gradients are those of the magnetic state, whose order, uneven filling of the orbitals or slight distortion can give a site a gradient or an asymmetry that the structure's symmetry forbids."], "caution": "Some of these results are doubtful; see the notes after them.", "structure": {"cell": {"a": 8.199, "c": 14.563}, "sites": [["Ca", "4c", 0, 0, 0], ["Ca", "16l", 0.1743, 0.6743, 0.1416], ["Al", "8h", 0.3871, 0.8871, 0], ["Sb", "4a", 0, 0, 0.25]], "relaxed_in": "r²SCAN", "starting_structure": "a calculated one from the Alexandria database"}, "values": {"sites": {"Sb": {"isomer_shift_mm_per_s": 1.16, "quadrupole_coupling_mm_per_s": 0.05, "Vzz_1e21_V_per_m2": -0.112, "asymmetry": 0, "Vzz_axis": "along c (towards a neighbouring Ca)", "contact_hyperfine_field_T": null}}}, "ground_state": {"method": "r²SCAN", "program": "dft", "energy_above_hull_meV_per_atom": 38, "magnetic_order": "ferromagnetic", "kind_of_order_is_decided_in_this_method": false}, "notes_on_the_results": {"notes": ["At Sb, a coarser mesh of k-points changes the quadrupole coupling by 0.01 mm/s.", "At Sb the calculation gives a contact hyperfine field of +22.7 T, counted as positive along the crystal's net spin moment.", "The isomer shift is against InSb, from the density at the nucleus by a straight line that is fitted to the measured shifts of 16 sites. How well it ranks similar crystals hasn't been tested.", "The remaining notes are on the crystal's structure and ground state.", "The magnetic order is undecided, since the lowest states are too close to rank with confidence. DFT often gives a metal weak moments that the real one lacks, so this one's may not be real."]}, "run_times": {"this_property": ["r²SCAN single point with electric field gradients (16 atoms, 432 k-points, spin-polarised): 5.5 min on 4 vCPUs (Intel Xeon).", "r²SCAN single point with electric field gradients on a coarser k-mesh as a check (16 atoms, 200 k-points, spin-polarised): 64 s on 4 vCPUs (Intel Xeon).", "Together these used 26 vCPU-minutes."]}}